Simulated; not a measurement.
{"formula": "GdSi2", "space_group": "I4_1/amd", "property": "altermagnetism and spin splitting", "method": {"name": "r²SCAN", "program": "dft", "known_error": "Its classing of a given order agreed with a second analysis for all 137 antiferromagnets in our tests, so it is as sure as the calculated order and structure."}, "notes": ["The remaining notes are on the crystal's structure and ground state.", "r²SCAN can choose the wrong magnetic order in a metal."], "caution": "The crystal's structure or ground state is in some doubt; see the notes after the results.", "structure": {"origin_choice": 2, "cell": {"a": 4.077, "c": 14.03}, "sites": [["Gd", "4a", 0, 0.75, 0.125], ["Si", "8e", 0, 0.25, 0.2912]], "relaxed_in": "r²SCAN", "starting_structure": "a calculated one from the Materials Project"}, "values": {"is_altermagnet": false, "largest_spin_moment_within_a_sphere_μB": 7.08}, "ground_state": {"method": "r²SCAN", "program": "dft", "energy_above_hull_meV_per_atom": 41, "magnetic_order": "antiferromagnetic"}, "notes_on_the_results": {"notes": ["In the calculated order, spins are opposed in 1/4 of the Gd–Gd pairs at 4.06 Å and in half at 4.08 Å. The real crystal's pattern can be another.", "It isn't an altermagnet, since a translation takes one spin's atoms to the other's, which makes the two spins' bands the same at every k-point. None of the orders that were searched is one.", "The remaining notes are on the crystal's structure and ground state.", "In its magnetic order, a distortion strains the crystal by up to 0.5%, which is averaged out in the structure that is given."]}}